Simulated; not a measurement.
{"formula": "SrGa4O7", "space_group": "Pmn2_1", "property": "Bader charges", "method": {"name": "r²SCAN, with Bader's analysis of the density", "program": "our DFT code", "known_error": "In our tests on over 100 crystals, our DFT code's and VASP's mean charges of an element differed by 0.01 e in the median, and by about 0.3 e at most, in perchlorates, where our DFT code's match a calculation with all the electrons."}, "notes": ["A Bader charge is not an oxidation state: in a salt it's usually smaller, and in an alloy it also counts how the atoms share the space.", "Our own script averages the atoms' charges, and gives any maximum of the density on a bond between two like atoms of a non-metal or metalloid to those atoms.", "The remaining notes are on the crystal's structure and ground state.", "The gap in r²SCAN is typically 20 to 30% too narrow, by our tests."], "structure": {"cell": {"a": 13.11, "b": 5.213, "c": 4.961}, "sites": [["Sr", "2a", 0, 0.1319, 0], ["Ga", "4b", 0.1172, 0.6696, 0.4585], ["Ga", "4b", 0.2486, 0.1816, 0.4442], ["O", "2a", 0, 0.8133, 0.3396], ["O", "4b", 0.1253, 0.7394, 0.8201], ["O", "4b", 0.1277, 0.3323, 0.3628], ["O", "4b", 0.2316, 0.8429, 0.317]], "relaxed_in": "r²SCAN", "starting_structure": "a calculated one from the Alexandria database"}, "values": {"mean_charges_e": {"Sr": 1.72, "Ga": 1.92, "O": -1.34}, "mean_basin_volumes_Å3": {"Sr": 20.7, "Ga": 8.8, "O": 16.2}}, "ground_state": {"method": "r²SCAN", "program": "our DFT code", "energy_above_hull_meV_per_atom": 67, "magnetic_order": "none"}, "notes_on_the_results": {"notes": ["The remaining notes are on the crystal's structure and ground state.", "Another structure of this formula, a measured one (COD 2002229) in space group C2/c, lies 63 meV per atom below the crystal."]}, "run_times": {"this_property": ["Our DFT code, r²SCAN single point with Bader charges (24 atoms, 120 k-points): 21 s on 16 vCPUs (AMD EPYC)."]}}